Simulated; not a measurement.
{"formula": "Ba5LaIn6", "space_group": "Immm", "property": "optical response and colour of a metal", "method": {"name": "r²SCAN", "program": "dft", "known_error": "In our tests on 21 metals, its reflectance near 633 nm missed the measured one by 4 percentage points in the median, but by 19 to 28 in copper, TiN and AuAl₂, and in an earlier test by 38 in VN."}, "notes": ["The spectrum is that of independent particles, without local fields or spin–orbit coupling. The free electrons' damping isn't calculated, but taken as 0.1 eV. The transitions between bands are smeared by 0.1 eV, and their lifetimes, which would smooth peaks and dips, are left out.", "A reflectance is a flat surface's at normal incidence, and the colour is that of its mirror reflection in daylight. They and ε are means over polarisations. The film is free-standing and has that mean ε, and the sunlight is AM1.5G. The sphere is far smaller than the wavelength, and a value for a range is a mean over photon energy.", "r²SCAN misplaces the f levels of La, so the transitions from or to them are unreliable.", "The lowest plasmon is taken as the first energy at which ε₁ rises through zero with an ε₂ under 2, or under 5 if that zero is sharp. The strongest peak of energy loss can lie far higher. Over 8 eV ε₁ often grazes zero, so the plasmon can be many eV wide, and another zero could have counted. Its energy hasn't been tested against measurement."], "structure": {"cell": {"a": 6.038, "b": 8.145, "c": 18.151}, "sites": [["Ba", "2a", 0, 0, 0], ["Ba", "4i", 0, 0, 0.3119], ["Ba", "4j", 0.5, 0, 0.1555], ["La", "2d", 0.5, 0, 0.5], ["In", "4h", 0, 0.2004, 0.5], ["In", "8l", 0, 0.2891, 0.1565]], "relaxed_in": "r²SCAN", "starting_structure": "a calculated one from the Alexandria database"}, "values": {"unscreened_plasma_energy_of_free_electrons_eV": 2.76, "least_unscreened_plasma_energy_over_polarisations_eV": 2.25, "polarisation_of_plasmon_and_onset": "along c", "lowest_plasmon_eV": 9.41, "interband_onset_eV": null, "reflectance_percent": {"450 nm": 55, "550 nm": 59, "633 nm": 59, "650 nm": 60}, "permittivity_at_633_nm": {"ε1": -6.4, "ε2": 17}, "interband_ε2": {"0.5 eV": 54, "0.75 eV": 32, "1 eV": 20, "1.25 eV": 23, "1.5 eV": 25, "2 eV": 16, "3 eV": 6.1, "5 eV": 4.2}, "plasmonic_quality_−ε1/ε2_at_633_nm": 0.38, "colour_CIELAB": {"L*": 81, "a*": -2, "b*": 3, "C*": 3}, "sunlight_absorbed_by_an_opaque_piece_percent": 41, "daylight_through_a_10_nm_film_percent": 30, "width_of_hyperbolic_range_eV": 0.0, "absorption_of_a_small_sphere_in_water_um2_per_um3": {"400 to 700 nm": 28, "700 to 1350 nm": 6.1}, "mean_interband_ε2_from_800_to_2500_nm": 29}, "ground_state": {"method": "r²SCAN", "program": "dft", "energy_above_hull_meV_per_atom": 43, "magnetic_order": "none"}, "notes_on_the_results": {"notes": ["The free electrons' plasma energy is 2.76 eV (2.9 along a, 2.2 along b and 3.0 along c). The plasmon is given for light polarised along c, where the crystal conducts best. That polarisation's ε₁ first rises through zero at 1.22 eV, but with an ε₂ of 17 that is too damped to count as a plasmon. The lowest zero that is sharp, or has little loss, is the plasmon at 9.41 eV.", "For light polarised along c, the ε₂ of the transitions between bands is already over 1 at 0.3 eV, the lowest energy that is looked at, so no onset is given. A clear window, in which it stays under 1 just above the plasmon, is looked for only where the plasmon lies under 5 eV.", "The absorption of a small sphere of it in water has no strong, clear peak between 0.5 and 5 eV, but rises to 116 μm² per μm³ by 5 eV. The sphere's plasmon needs ε₁ near −3.5 and a small ε₂.", "From 0.54 eV to 1.55 eV, ε₁ is negative for one polarisation and positive for another. But to count as hyperbolic it has to be larger in size than ε₂ in both, and no such range is 0.05 eV wide. Within that stretch it comes nearest at 1.06 eV, where ε is −5.7 + 22i along a, 12 + 24i along b and −7.5 + 15i along c."]}, "run_times": {"this_property": ["r²SCAN single point with independent-particle optics (12 atoms, 144 k-points, 226 bands, k·p interpolation between the k-points): 3.7 min on 4 vCPUs (AMD EPYC)."]}}